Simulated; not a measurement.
{"series": "Co(CO)*, on the clean faces of conductors", "what_changes": "the face", "about": "These values are gathered from the members' own records, and the series may have further members that aren't given here. A pair of members is compared in the methods that have both. The methods disagree on it if two put it in opposite orders, each by more than any stated margin, and it's otherwise too close to tell if one is within that margin. Signs are counted likewise. A percentage is null where the mean size is within the margin. Agreement between methods doesn't show that they're right.", "quantities": [{"quantity": "the energy of Co(solid) + CH4(g) + H2O(g) → Co(CO)* + 3 H2(g), in eV", "methods_and_checks": ["Plane-wave PAW DFT. rev-vdW-DF2 made the structures and vibrations, from starts that learned potentials proposed, and r²SCAN+rVV10, optB88-vdW and RPBE are single points on those structures. optB88-vdW is close kin to rev-vdW-DF2, so their agreement shows little, and RPBE has no dispersion, so it binds large fragments too weakly. A star marks what is adsorbed. Each fragment is alone in its cell on a clean face, where a film that grows is crowded and rough. Energies are electronic, with no zero-point energy unless they say so. Against 9 binding energies of H, O and small molecules on Ru, Rh and Ir, derived from measurements, the mean absolute error was 0.33 eV (29% of the mean size) in rev-vdW-DF2, 0.49 (43%) in r²SCAN+rVV10, 0.33 (29%) in optB88-vdW and 0.29 (25%) in RPBE. In rev-vdW-DF2, all of them were too strong. RPBE's error is mostly that of NH₃ and two alkanes, which it binds too weakly or not at all. In rev-vdW-DF2, 7 differences between them of over 0.2 eV (0.61 on average) were 25% off, and 100% had the right sign. So rev-vdW-DF2 missed our pass mark (0.2 eV and 25%, with differences under 50% off and 85% right in sign). Trends between faces are barely tested. No measured case had a halogen, a precursor or a large ligand, or was on Mo or a compound. In all 26 whole reactions that were checked against tabulated enthalpies (of metal halides, carbonyls and RuO₄), all four methods put the way from the gaseous precursor to the film too far uphill, by a mean 1.6 to 1.9 eV a molecule (47% to 57% of the mean size). Their spread doesn't show this error, and how it's shared among the steps is unknown."], "members": [{"member": "Co(0001)", "note": "It has a ligand that touches its Co only by another atom than the usual C, which is 2.40 Å away.", "rev-vdW-DF2": 2.06, "r²SCAN+rVV10": 2.4, "optB88-vdW": 1.99, "RPBE": 2.61}, {"member": "CoAl(110)", "note": "It has a moment, but r²SCAN+rVV10 would make the whole slab a magnet. So that method ran without spin, and its energy includes rev-vdW-DF2's change with spin, of -0.35 eV. The solid metal has r²SCAN+rVV10's own change with spin, which is larger than rev-vdW-DF2's. So no energy against it is given in that method where the surface takes rev-vdW-DF2's.", "rev-vdW-DF2": 1.94, "optB88-vdW": 1.85, "RPBE": 2.11}, {"member": "CoSi(100)", "note": "It has a moment, but r²SCAN+rVV10 would make the whole slab a magnet. So that method ran without spin, and its energy includes rev-vdW-DF2's change with spin, of -0.05 eV. The solid metal has r²SCAN+rVV10's own change with spin, which is larger than rev-vdW-DF2's. So no energy against it is given in that method where the surface takes rev-vdW-DF2's.", "rev-vdW-DF2": 1.7, "optB88-vdW": 1.61, "RPBE": 1.96}, {"member": "CoSi₂(110)", "rev-vdW-DF2": 0.03, "r²SCAN+rVV10": 0.25, "optB88-vdW": 0.08, "RPBE": 0.3}, {"member": "CoSi₂(111)", "rev-vdW-DF2": 0.5, "r²SCAN+rVV10": 0.84, "optB88-vdW": 0.44, "RPBE": 0.65}], "agreement": {"margin": 0.05, "all methods but RPBE": {"on_each_member's_sign": {"agree": 4, "disagree": 0, "too_close_to_tell": 1}, "on_each_pair's_order": {"agree": 10, "disagree": 0}}, "all methods": {"on_each_member's_sign": {"agree": 4, "disagree": 0, "too_close_to_tell": 1}, "on_each_pair's_order": {"agree": 10, "disagree": 0}}, "optB88-vdW against rev-vdW-DF2": {"on_each_member's_sign": {"agree": 4, "disagree": 0, "too_close_to_tell": 1}, "on_each_pair's_order": {"agree": 10, "disagree": 0}, "mean_difference": -0.052, "mean_absolute_difference_as_percent_of_the_mean_size": 5.8, "mean_absolute_difference_in_changes_between_members_as_percent_of_their_mean_size": 5.6}, "r²SCAN+rVV10 against rev-vdW-DF2": {"on_each_member's_sign": {"agree": 2, "disagree": 0, "too_close_to_tell": 1}, "on_each_pair's_order": {"agree": 3, "disagree": 0}, "mean_difference": 0.3, "mean_absolute_difference_as_percent_of_the_mean_size": 34.7, "mean_absolute_difference_in_changes_between_members_as_percent_of_their_mean_size": 5.9}, "RPBE against rev-vdW-DF2": {"on_each_member's_sign": {"agree": 4, "disagree": 0, "too_close_to_tell": 1}, "on_each_pair's_order": {"agree": 10, "disagree": 0}, "mean_difference": 0.28, "mean_absolute_difference_as_percent_of_the_mean_size": 22.5, "mean_absolute_difference_in_changes_between_members_as_percent_of_their_mean_size": 16.4}}}]}